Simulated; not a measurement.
{"material": "amorphous Al₆₀Si₄₀ oxide", "family": "amorphous high-κ oxides", "design": {"base": "Al", "second": "Si", "second_percent": 40, "third": null, "third_percent": 0, "fourth": null, "fourth_percent": 0, "nitrogen": 0}, "nominal_atomic_percent": {"Al": 22.22, "O": 62.96, "Si": 14.81}, "method": "One cell of this glass, which learned potentials quenched from the melt and DFT then relaxed. One cell's values scatter about the glass's. Springs kept the hot anions from pairing. So fast a quench leaves more disorder than a real glass has, and the composition may really crystallise or unmix. VASP then calculated the cells in r²SCAN+rVV10 at one k-point, without spin. A cell counts as relaxed if no force is over 0.15 eV/Å. A learned potential proposes how the ions follow a strain or a field, and directions in which it slides are pinned. That can leave one cell's modulus a fifth too high. The moduli are Voigt's averages, an upper bound. Neighbours are counted within 1.32 times the cation's usual distance to its three nearest anions, and their means are over the cations. The mean bond length averages each kind of bond's median. The formation energy is from the elements' crystals and molecules, whose runs had their own cutoff and k-meshes, with no correction. The electrons' responses are plain r²SCAN's. The spectrum is of independent electrons on a finer mesh, with the empty bands raised by HSE06's shift. Tauc's line is fitted where α is 30,000 to 200,000 per cm, and no gap is given where it ends well below the cells' lowest transitions. The index is at 633 nm, from ε∞ in a finite field, with that spectrum's dispersion.", "check_against_measurements": {"summary": "Against measurements on dense films and bulk glasses of oxides and oxynitrides, this method's mean error, and its root-mean-square error in a change, were: density 1% low and 5% (45 cases); Young's modulus 18% low and 21% (29 cases); index 1% high and 3% (34 cases); dielectric constant κ 3% low and 37% (76 cases); Tauc gap 13% low and 23% (31 cases, and 1 with no value). Over amorphous materials of all sorts, they were 1% high and 2% for 50 bond lengths, and 1% high and 13% for 53 coordination numbers. No formation energy or thermal conductivity was compared.", "properties": {"density": {"bar": "met", "least_change_taken_as_resolved": "12%"}, "Young's modulus": {"bar": "missed, with an error in a change of 21% (23% among films), against a bar of 11% and 64% for predicting no change", "least_change_taken_as_resolved": "26%"}, "refractive index": {"bar": "missed, with an error in a change of 4.1% among films, against a bar of 3.5% and 19% for predicting no change", "least_change_taken_as_resolved": "7%"}, "dielectric constant κ": {"bar": "missed, with an error in a change of 37% (45% among films), against a bar of 15% and 90% for predicting no change", "least_change_taken_as_resolved": "57%"}, "Tauc gap": {"bar": "missed, with an error in a change of 23%, against a bar of 9% and 39% for predicting no change", "least_change_taken_as_resolved": "26%"}, "mean bond length": {"bar": "missed, with an error in a change of 2.7% among films, against a bar of 2% and 22% for predicting no change", "least_change_taken_as_resolved": "4%"}, "mean coordination number": {"bar": "missed, with an error in a change of 13% (15% among films), against a bar of 10% and 69% for predicting no change", "least_change_taken_as_resolved": "17%"}}}, "atoms_in_the_cell": {"Al": 22, "O": 63, "Si": 15}, "density_g_per_cm3": 2.704, "youngs_modulus_gpa": 92.74, "mean_coordination": 4.27, "mean_bond_length_angstrom": 1.735, "formation_energy_ev_per_atom": -3.058, "static_dielectric_constant": 6.596, "refractive_index": 1.578, "tauc_gap_ev": 6.064, "bulk_modulus_gpa": 58.355, "shear_modulus_gpa": 37.543, "electronic_dielectric_constant": 2.459, "hse06_gap_between_levels_at_gamma_ev": 6.079, "failures": [], "structure_from_the_learned_potential": {"cubic_cell_side_angstrom": 10.779, "positions_angstrom": {"Al": [[10.04, 8.878, 9.522], [5.324, 6.657, 0.233], [5.049, 4.592, 9.203], [2.665, 1.736, 4.453], [1.659, 4.108, 2.267], [2.422, 8.88, 8.746], [10.572, 6.107, 0.448], [5.856, 8.839, 2.605], [3.419, 6.935, 2.288], [4.571, 8.034, 5.182], [0.492, 3.485, 0.085], [1.286, 0.518, 10.477], [7.258, 0.901, 5.622], [2.584, 1.221, 7.394], [3.652, 1.71, 9.826], [3.243, 10.427, 1.857], [4.713, 2.988, 5.616], [7.777, 7.528, 3.886], [8.001, 10.464, 10.053], [5.392, 10.492, 8.43], [5.579, 1.18, 3.068], [0.857, 1.224, 2.495]], "O": [[8.898, 9.125, 0.157], [0.148, 3.045, 5.706], [2.389, 3.724, 0.639], [6.819, 0.506, 4.032], [5.679, 2.445, 1.857], [5.034, 2.778, 10.066], [0.678, 7.462, 1.088], [7.888, 2.675, 8.334], [10.183, 7.534, 6.878], [5.144, 6.472, 9.17], [6.737, 7.67, 10.719], [6.112, 8.316, 4.308], [10.283, 7.14, 9.35], [3.328, 4.566, 9.132], [1.024, 5.294, 10.118], [6.334, 10.589, 9.849], [2.765, 8.617, 2.149], [2.736, 5.315, 2.889], [1.788, 7.42, 8.046], [8.731, 9.67, 8.559], [6.877, 8.041, 7.715], [0.66, 9.886, 9.474], [0.36, 5.187, 7.436], [9.919, 3.495, 9.813], [0.615, 1.823, 0.801], [9.437, 7.888, 4.209], [4.429, 1.868, 4.229], [6.353, 2.422, 6.14], [8.94, 6.511, 0.901], [5.855, 4.266, 7.736], [1.841, 0.71, 5.662], [8.819, 3.338, 4.095], [3.635, 6.957, 4.167], [4.482, 4.547, 4.899], [6.66, 10.537, 7.031], [7.639, 5.822, 4.073], [3.144, 0.601, 0.317], [8.888, 1.384, 5.866], [8.069, 4.473, 6.324], [4.203, 0.951, 8.283], [2.255, 10.095, 7.462], [7.562, 8.373, 2.281], [8.688, 9.367, 6.003], [2.68, 8.705, 10.452], [0.698, 9.145, 5.36], [1.952, 1.654, 9.095], [3.454, 9.367, 5.26], [1.685, 2.789, 3.348], [3.404, 6.226, 0.518], [4.753, 7.078, 6.593], [10.119, 5.389, 4.998], [2.396, 0.504, 3.108], [5.687, 4.862, 0.237], [4.473, 8.933, 8.413], [1.087, 10.197, 1.214], [0.134, 4.587, 1.523], [1.911, 5.12, 5.374], [3.191, 2.537, 6.326], [10.36, 1.224, 3.653], [7.557, 3.115, 0.132], [4.982, 10.359, 2.313], [8.969, 1.069, 10.177], [5.077, 7.408, 1.877]], "Si": [[5.317, 7.567, 7.987], [3.219, 5.403, 4.505], [0.343, 6.725, 7.962], [9.784, 2.189, 4.803], [0.45, 4.634, 5.906], [2.052, 9.88, 5.832], [6.017, 3.243, 0.536], [1.647, 8.681, 0.916], [7.136, 3.495, 7.179], [8.611, 4.787, 4.801], [8.615, 2.589, 9.798], [2.598, 5.069, 10.443], [8.066, 7.818, 0.793], [7.765, 9.319, 7.304], [10.021, 8.46, 5.562]]}}, "structure_relaxed_by_dft": {"cubic_cell_side_angstrom": 10.75, "positions_angstrom": {"Al": [[10.006, 8.853, 9.481], [5.301, 6.654, 0.242], [5.033, 4.587, 9.188], [2.65, 1.726, 4.422], [1.64, 4.085, 2.266], [2.403, 8.865, 8.74], [10.536, 6.087, 0.463], [5.855, 8.826, 2.608], [3.394, 6.933, 2.28], [4.574, 8.013, 5.174], [0.485, 3.479, 0.076], [1.253, 0.53, 10.436], [7.241, 0.894, 5.62], [2.569, 1.239, 7.369], [3.633, 1.716, 9.806], [3.279, 10.406, 1.845], [4.7, 2.981, 5.583], [7.775, 7.501, 3.869], [7.973, 10.435, 10.031], [5.37, 10.475, 8.408], [5.588, 1.186, 3.066], [0.84, 1.14, 2.454]], "O": [[8.88, 9.098, 0.153], [0.161, 3.014, 5.693], [2.374, 3.722, 0.634], [6.819, 0.492, 4.026], [5.694, 2.461, 1.879], [5.011, 2.784, 10.059], [0.661, 7.444, 1.115], [7.869, 2.634, 8.295], [10.169, 7.502, 6.854], [5.116, 6.46, 9.159], [6.71, 7.669, 10.685], [6.116, 8.284, 4.305], [10.241, 7.116, 9.327], [3.312, 4.554, 9.102], [1.014, 5.301, 10.09], [6.308, 10.583, 9.83], [2.74, 8.627, 2.163], [2.707, 5.314, 2.878], [1.79, 7.394, 8.043], [8.695, 9.637, 8.532], [6.852, 8.001, 7.685], [0.652, 9.865, 9.437], [0.358, 5.152, 7.426], [9.9, 3.492, 9.758], [0.604, 1.83, 0.793], [9.443, 7.859, 4.168], [4.418, 1.848, 4.215], [6.334, 2.416, 6.119], [8.9, 6.476, 0.897], [5.86, 4.273, 7.735], [1.836, 0.712, 5.645], [8.801, 3.302, 4.081], [3.627, 6.953, 4.153], [4.489, 4.535, 4.851], [6.634, 10.504, 7.008], [7.629, 5.795, 4.043], [3.117, 0.599, 0.316], [8.875, 1.36, 5.87], [8.061, 4.458, 6.305], [4.187, 0.968, 8.262], [2.258, 10.076, 7.451], [7.55, 8.351, 2.276], [8.665, 9.315, 5.975], [2.643, 8.71, 10.45], [0.718, 9.11, 5.34], [1.934, 1.663, 9.072], [3.478, 9.359, 5.254], [1.669, 2.768, 3.338], [3.392, 6.225, 0.517], [4.719, 7.046, 6.58], [10.109, 5.358, 4.97], [2.401, 0.488, 3.087], [5.678, 4.867, 0.248], [4.456, 8.916, 8.404], [1.001, 10.194, 1.227], [0.124, 4.574, 1.516], [1.921, 5.111, 5.375], [3.182, 2.545, 6.301], [10.34, 1.176, 3.647], [7.545, 3.116, 0.114], [5.004, 10.346, 2.292], [8.961, 1.058, 10.143], [5.054, 7.412, 1.879]], "Si": [[5.289, 7.543, 7.971], [3.217, 5.395, 4.486], [0.346, 6.689, 7.951], [9.771, 2.152, 4.791], [0.462, 4.604, 5.893], [2.063, 9.856, 5.821], [6.014, 3.254, 0.546], [1.601, 8.686, 0.947], [7.119, 3.484, 7.16], [8.598, 4.758, 4.778], [8.599, 2.578, 9.755], [2.586, 5.068, 10.41], [8.044, 7.796, 0.786], [7.739, 9.28, 7.273], [10.011, 8.423, 5.533]]}}, "run_times": ["melt and quench on the learned potential PET-MAD-S 1.6 (with VASP's single points, to correct its pressure), 4 runs (100 atoms): 6,080 to 8,054 s each on 4 vCPUs (AMD EPYC).", "r²SCAN+rVV10 relaxation in VASP, 6 runs (97 to 100 atoms): 155 to 364 s each on 16 vCPUs (AMD EPYC, Intel Xeon).", "r²SCAN response to a field in VASP, 4 runs (97 to 100 atoms): 439 to 1,642 s each on 16 vCPUs (AMD EPYC, Intel Xeon).", "r²SCAN+rVV10 force constants in VASP, 4 runs (97 to 100 atoms): 349 to 733 s each on 16 vCPUs (AMD EPYC).", "r²SCAN+rVV10 elastic constants in VASP, 6 runs (97 to 100 atoms): 532 to 925 s each on 16 vCPUs (AMD EPYC, Intel Xeon).", "HSE06 levels in VASP, 4 runs (97 to 100 atoms): 79 to 118 s each on 16 vCPUs (AMD EPYC, Intel Xeon).", "r²SCAN optical spectrum in VASP, 4 runs (97 to 100 atoms): 299 to 485 s each on 16 vCPUs (AMD EPYC).", "melt and quench on the learned potential PET-MAD-S 1.6, 2 runs (97 atoms): 4,345 to 4,425 s each on 4 vCPUs (Intel Xeon)."]}